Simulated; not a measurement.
{"formula": "La3MnGaS7", "space_group": "P6_3", "property": "lattice thermal conductivity", "of": {"temperature_K": 600}, "method": {"name": "the phonons' Boltzmann equation with three-phonon, four-phonon and isotope scattering but none by spins, and wave-like tunnelling between branches, on forces from r²SCAN", "program": "The DFT code, phono3py 4.13 and FourPhonon 1.3, with our own scripts for the force constants", "known_error": "In our test of r²SCAN near 300 K on 7 crystals with such strongly damped phonons, it was typically a factor of 1.4 from the measured value, and mostly too low. None of those was a metal or a magnet, or held hydrogen."}, "notes": ["The conductivity is a mean over directions, for the perfect lattice as it is at 0 K, whether or not that survives to this temperature.", "The force constants were fitted to the forces in 58 randomly displaced supercells, with Born charges found by perturbation theory with PBEsol+U, on the crystal as relaxed in that, with a U of 3.9 eV on Mn.", "The forces are those of the antiferromagnetic state that was calculated, at 0 K. Heat that the spins carry is left out, and so is their scattering of phonons. That scattering would lower the lattice's part, above all where the spins are disordered. In our test at 300 K, MnF₂, MnO and MnTe, and NiO and Fe₂O₃ with a U, came out at 0.7 to 1.4 times their measured conductivities, but Cr₂O₃ at 3.4 times.", "The strongest bonds set the cubic forces' share, which says little of a loosely held atom.", "The carriers' medians are weighted by the heat that each mode carries, and that of the free path needn't be the product of the other two. These medians follow whichever modes still carry the heat, so more scattering can raise them.", "Branches are counted from the lowest at each wavevector.", "The phonons' mesh has 275 wavevectors, and a listed mode's share of the heat is that of all its equivalent wavevectors together. The modes nearest Γ also stand for the longer waves that the mesh misses, so their shares, and those of the lowest frequencies, depend on the mesh.", "Tunnelling between branches is in the conductivity, and is left out of the shares of the heat and of the medians.", "The grains' walls are taken to scatter every phonon. The values by axis within one grain have the bulk crystal's tunnelling.", "An element's sites are numbered in the order in which the structure lists them.", "The heat capacity and the diffusivity too are the vibrations' alone.", "Wavevectors q are in the reciprocal axes of the conventional cell.", "The remaining notes are on the crystal's structure and ground state.", "r²SCAN can choose the wrong magnetic order, or give one to a crystal that really has none."], "caution": "Some of these results are doubtful; see the notes after them.", "values": {"conductivity_W_per_m_K": 1.0, "conductivity_by_axis_W_per_m_K": {"a": 0.92, "b": 0.92, "c": 1.3}, "isotopically_pure_conductivity_W_per_m_K": 1.0, "conductivity_in_100_nm_grains_W_per_m_K": 0.85, "conductivity_by_axis_within_one_100_nm_grain_W_per_m_K": {"a": 0.76, "b": 0.76, "c": 1.1}, "frequency_below_which_heat_is_carried_in_100_nm_grains_cm-1": {"50%": 39, "90%": 102}, "percent_of_heat_by_the_lowest_three_branches_in_100_nm_grains": 75, "lattice_thermal_diffusivity_mm2_per_s": 0.59, "isochoric_heat_capacity_MJ_per_m3_K": 1.76, "heat_carriers": {"median_free_path_nm": 29, "median_speed_km_per_s": 2.4, "median_lifetime_ps": 7.6, "percent_of_heat_capacity_that_carries_half_the_heat": 0.32}, "frequency_below_which_heat_is_carried_cm-1": {"50%": 35, "90%": 79}, "percent_of_heat_by_frequency_cm-1": {"0 to 40": 61, "40 to 60": 22, "60 to 80": 7, "80 to 100": 2, "100 to 120": 2, "120 to 140": 1, "over 140": 5}, "percent_of_heat_by_branch": {"1": 28, "2": 24, "3": 29, "4": 2, "5": 2, "6": 1, "7 to 72": 13}, "modes_that_carry_the_most_heat": [{"branch": 3, "at": "q = (1/5, 0, 1/11)", "equivalent_wavevectors": 12, "frequency_cm-1": 42, "speed_km_per_s": 4.2, "lifetime_ps": 7.6, "percent_of_heat": 9.5}, {"branch": 3, "at": "q = (1/5, 0, 0)", "equivalent_wavevectors": 6, "frequency_cm-1": 35, "speed_km_per_s": 4.1, "lifetime_ps": 11, "percent_of_heat": 8.5}, {"branch": 1, "at": "q = (1/5, 0, 1/11)", "equivalent_wavevectors": 12, "frequency_cm-1": 21, "speed_km_per_s": 2.3, "lifetime_ps": 18, "percent_of_heat": 6.7}, {"branch": 2, "at": "q = (1/5, 0, 1/11)", "equivalent_wavevectors": 12, "frequency_cm-1": 25, "speed_km_per_s": 2.6, "lifetime_ps": 13, "percent_of_heat": 5.9}, {"branch": 3, "at": "q = (0, 0, 1/11)", "equivalent_wavevectors": 2, "frequency_cm-1": 21, "speed_km_per_s": 4.2, "lifetime_ps": 36, "percent_of_heat": 5.8}, {"branch": 1, "at": "q = (1/5, 0, 0)", "equivalent_wavevectors": 6, "frequency_cm-1": 20, "speed_km_per_s": 2.6, "lifetime_ps": 16, "percent_of_heat": 4.7}, {"branch": 2, "at": "q = (1/5, 0, 0)", "equivalent_wavevectors": 6, "frequency_cm-1": 21, "speed_km_per_s": 2.7, "lifetime_ps": 14, "percent_of_heat": 4.5}, {"branch": 1, "at": "q = (1/5, 0, 2/11)", "equivalent_wavevectors": 12, "frequency_cm-1": 28, "speed_km_per_s": 2.3, "lifetime_ps": 12, "percent_of_heat": 3.4}], "heat_capacity_weighted_anharmonic_linewidth_percent_of_frequency": 6.0, "cubic_forces_at_classical_thermal_displacements_percent_of_harmonic": 26, "four_phonon_percent_of_heat_carrying_phonons_scattering": 10, "tunnelling_percent_of_conductivity": 28}, "structure": {"cell": {"a": 10.266, "c": 6.068}, "sites": [["La", "6c", 0.1394, 0.3748, 0], ["Mn", "2a", 0, 0, 0.2186], ["Ga", "2b", "1/3", "2/3", 0.5814], ["S", "2b", "1/3", "2/3", 0.2131], ["S", "6c", 0.0883, 0.2334, 0.4602], ["S", "6c", 0.1003, 0.5823, 0.7291]], "relaxed_in": "r²SCAN", "starting_structure": "a measured one from the Crystallography Open Database"}, "ground_state": {"method": "r²SCAN", "program": "dft", "energy_above_hull_meV_per_atom": 0, "magnetic_order": "antiferromagnetic"}, "notes_on_the_results": {"notes": ["The conductivity would be 9% higher without four-phonon scattering, and unchanged in the relaxation-time approximation.", "Our own correction for the longest sound waves, which phono3py's mesh samples poorly, gives 14% of the conductivity.", "Tunnelling isn't calculated again for the mean values without four-phonon scattering, with one isotope of each element and in grains, but is held at 0.29 W/(m K).", "By the fitted force constants, the lowest optical mode at Γ is 52 cm⁻¹, moving the atoms mostly perpendicular to c, with 76% of its kinetic energy on La and 19% on S (13% on S2); and the lowest mode of the waves that double the cell, at M, is 42 cm⁻¹, moving the atoms mostly perpendicular to c, with 71% of its kinetic energy on La and 20% on S (11% on S3).", "At 600 K its phonons are strongly damped. Heat then also shifts their frequencies, which is left out, and can change the value by a third or more.", "A separate calculation of its harmonic spectrum, by frozen waves, found no imaginary mode at its own wavevectors.", "The remaining notes are on the crystal's structure and ground state.", "Without a U, the gap in r²SCAN of a compound with moments on an open d shell can be several times too narrow."]}, "run_times": {"this_property": ["Drawing of randomly displaced supercells: 2 s on 4 vCPUs (AMD EPYC).", "r²SCAN single point, 62 runs (spin-polarised): from 26 s (72 atoms, 3 k-points) to 4.6 min (120 atoms, 12 k-points) on 16 vCPUs, summing to 65 min.", "PBEsol+U single point (24 atoms, 36 k-points, spin-polarised): 56 s on 4 vCPUs (AMD EPYC).", "PBEsol+U single point (24 atoms, 112 k-points, spin-polarised): 26 s on 16 vCPUs (AMD EPYC).", "PBEsol+U relaxation (24 atoms, 36 k-points, spin-polarised, 6 steps): 31 s on 16 vCPUs (AMD EPYC).", "PBEsol+U single point with band energies, 3 runs (24 atoms, 112 k-points, spin-polarised): from 54 s (bands at 26 k-points) to 62 s (bands at 42 k-points) on 16 vCPUs (AMD EPYC), summing to 2.9 min.", "PBEsol+U DFPT permittivity and Born charges with their ground state (24 atoms, 45 k-points, 288-point k-mesh for the field's response in a reduced basis, spin-polarised): 10 min on 32 vCPUs (Intel Xeon).", "phono3py and FourPhonon, phonon Boltzmann transport with three-phonon scattering and randomly sampled four-phonon processes, after a fit of force constants to given forces (24 atoms, 275 three-phonon q-points): 5.2 min on 16 vCPUs (AMD EPYC).", "Together these used 25 vCPU-hours."]}}